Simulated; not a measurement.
{"formula": "La8IrPd2", "space_group": "C2/m", "property": "Mössbauer parameters", "of": {"nucleus": "193Ir"}, "method": {"name": "r²SCAN", "program": "dft", "known_error": "These runs use the DFT code's usual PAW data, as the ground state did."}, "notes": ["The hyperfine field rests on the calculated magnetic order, leaves out its orbital and dipolar parts, which can be as large, and isn't given as a value. It has hardly been tested at this nucleus, and may be several times off.", "Spin–orbit coupling is left out, which can move the gradients at and beside Ir. In our tests it moved some heavy elements' by next to nothing, and Bi's in Bi₂Se₃ by over half.", "The gradients are those of the magnetic state, whose order, uneven filling of the orbitals or slight distortion can give a site a gradient or an asymmetry that the structure's symmetry forbids."], "caution": "The crystal's structure or ground state is in some doubt; see the notes after the results.", "structure": {"cell": {"a": 19.152, "b": 4.059, "c": 9.334, "beta": 94.17}, "sites": [["La", "4i", 0.0943, 0, 0.5348], ["La", "4i", 0.1538, 0, 0.9769], ["La", "4i", 0.277, 0, 0.6653], ["La", "4i", 0.4895, 0, 0.7909], ["Ir", "2a", 0, 0, 0], ["Pd", "4i", 0.3313, 0, 0.2607]], "relaxed_in": "r²SCAN", "starting_structure": "a calculated one from the Alexandria database"}, "values": {"sites": {"Ir": {"isomer_shift_mm_per_s": 3.82, "quadrupole_splitting_mm_per_s": -2.29, "Vzz_1e21_V_per_m2": -14.4, "asymmetry": 0.44, "Vzz_axis": "towards a neighbouring La", "contact_hyperfine_field_T": null}}}, "ground_state": {"method": "r²SCAN", "program": "dft", "energy_above_hull_meV_per_atom": 35, "magnetic_order": "ferromagnetic", "kind_of_order_is_decided_in_this_method": false}, "notes_on_the_results": {"notes": ["The parameters are for atoms at rest. Velocities are for the γ ray of 73 keV. The splitting has the sign of eQVzz, for the ground level's tabulated quadrupole moment Q of +751 mb (Stone, IAEA, INDC(NDS)-0833, 2021).", "At Ir the calculation gives a contact hyperfine field of +20.1 T, counted as positive along the crystal's net spin moment.", "By Löwdin's projections in the DFT code, Ir's d orbitals hold 8.08 electrons, and dxy + dx²−y² − (dxz + dyz)/2 − dz² is +0.02, with z along the axis of Vzz. These counts move charge from anions to cations, so they compare only between sites with like neighbours, and to about 0.03 electron. A positive imbalance makes Vzz more positive, but uneven p orbitals, which aren't counted, often outweigh it.", "The isomer shift is against Ir metal, from the density at the nucleus by a straight line that is fitted to the measured shifts of 7 sites. So few sites make the known error itself unsure, and five of them are complex ions, which we calculated in salts of our own choice.", "The remaining notes are on the crystal's structure and ground state.", "The magnetic order is undecided, since the lowest states are too close to rank with confidence. DFT often gives a metal weak moments that the real one lacks, so this one's may not be real."]}, "run_times": {"this_property": ["r²SCAN single point with electric field gradients (11 atoms, 576 k-points, spin-polarised): 5.1 min on 16 vCPUs (Intel Xeon).", "r²SCAN single point with electric field gradients on a coarser k-mesh as a check (11 atoms, 240 k-points, spin-polarised): 2.8 min on 16 vCPUs (Intel Xeon).", "r²SCAN single point (11 atoms, 240 k-points, spin-polarised): 1.9 min on 16 vCPUs (AMD EPYC).", "Together these used 2.6 vCPU-hours."]}}